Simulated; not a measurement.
{"material": "amorphous SiO₂/largely crystalline HfO₂ with an oxide layer of 75% Y and 25% Tl", "family": "dipole layers between amorphous silica and largely crystalline hafnia", "design": {"dopant": "Tl", "codopant": "Y", "share": 75}, "added_cations_1e14_per_cm2": {"Tl": 1.81, "Y": 5.44}, "method": "Learned potentials made this structure. NEP89 quenched the two films, and PET-MAD relaxed them, and then, with every mass set to 25 u, melted the middle of the stack at 5000 K, held it at 3200 K for 4.5 ps, cooled it to 1400 K in 9 ps and then to 100 K, and relaxed it. r²SCAN at 500 eV (PAW, Γ point, dipole correction) then relaxed it for up to 12 steps, towards 0.12 eV/Å. Atoms tagged 0 stayed where the potentials put them, and those tagged 2 moved as one body. The undoped stacks' and crystalline oxides' values were calculated beforehand in the DFT code, with the same PAW files. A threshold shift is the vacuum step of a blank, which is the same stack with a layer of HfO₂, less this stack's.", "check_against_measurements": "This method missed its check: for six elements, differences between mean shifts were 0.32 V off, where 0.25 was allowed and predicting no change gives 0.44. That supports a large change's direction, and not its size. The other quantities are unchecked. No measured shift was compared for Tl. Measured with Y alone, in other stacks: −0.14 V for 0.1 nm of its oxide, and −0.22 V for 0.7 nm (Zheng et al., IEEE Transactions on Electron Devices, 2022).", "limits": "There is no silicon channel, gate metal or fixed charge, and the layer was put at the interface by hand. The potentials have no explicit long-range electrostatics. PET-MAD's energies favour large dipoles more than r²SCAN's do, so it probably exaggerates differences between layers. The slab's free faces can set its gap. The melt's height is fixed by an assumed volume for each oxide, which the added thickness mostly repeats.", "note": "This is one small glass. Its step scatters from glass to glass by 0.6 to 1.2 V, depending on the layer, so only the mean of many is a prediction. A state's shares are as the DFT code divides it among the atoms, and another division would give other shares.", "zero_of_the_shifts": "The blank only adds HfO₂ to HfO₂, which should shift nothing, yet its vacuum step lies 0.26 ± 0.05 V from that of the stack with no layer, for an unknown cause. So the zero of these shifts is unsure by about that much, and those from the blank were mostly more negative than the measured ones.", "threshold_shift_of_all_cells_V": {"mean": -0.614, "standard_error": 0.071, "cells": 126, "mean_from_the_stack_with_no_layer": -0.345}, "r2SCAN": {"vacuum_step_hafnia_less_silica_eV": -0.782, "slab_gap_eV": 4.292, "highest_filled_state_shares": {"O": 0.95, "Si": 0.0, "Hf": 0.04, "Y": 0.0, "Tl": 0.01}, "lowest_empty_state_shares": {"O": 0.46, "Si": 0.01, "Hf": 0.24, "Y": 0.02, "Tl": 0.28}, "threshold_shift_V": -0.363, "largest_force_left_eV_per_angstrom": 0.087, "dopants": {"Tl": {"effective_coordination_number": 5.46, "oxygen_bond_angstrom": 2.884, "share_of_its_oxygens_on_Si": 0.77, "share_of_its_oxygens_on_Hf": 0.54}, "Y": {"effective_coordination_number": 5.76, "oxygen_bond_angstrom": 2.281, "share_of_its_oxygens_on_Si": 0.67, "share_of_its_oxygens_on_Hf": 0.42}}, "Si_O_Si_bridges": 39, "oxygens_on_one_Si": 18, "O_O_bonds": 0}, "structure_from_the_learned_potentials": {"cell_angstrom": [10.5, 10.5, 29.0], "elements": "O O O O O O O O O Si O O Si Si O Si Si Si O O O O O O O Si O O O O O Si O O O O O O O O O O Si Si Si O Si O O O Si O O O Si Si O O Si Si Si O Si O Si Si O O Si O Si Si O Hf O O Hf Hf Hf O O Hf Hf O O O O Hf O O O O Hf Hf Hf Hf Hf O O O O Hf Hf O O O Hf O Hf O O O Hf Hf O O Hf O O Hf O Hf O O O Hf Hf O O O O O O Hf O O O O O O O O O O O Y O O O Y Y Tl Y O Y O O O O Y Tl O", "tags": "011011101101010001010010001001110010000111001101111111010001000001001111211122121221111211221111112221122222122211212222221212211111221222121111111111111111111111", "positions_angstrom": [[2.528, 2.356, 7.684], [5.692, 8.796, 10.397], [9.138, 0.154, 10.564], [9.384, 2.866, 5.411], [2.673, 2.211, 12.245], [2.178, 4.614, 11.335], [7.49, 8.421, 16.864], [5.701, 1.542, 8.069], [6.999, 1.957, 10.385], [1.879, 8.093, 9.791], [9.777, 0.232, 5.68], [1.204, 6.95, 10.727], [1.121, 2.605, 8.458], [9.51, 5.881, 16.534], [4.651, 5.591, 5.141], [5.046, 5.304, 8.295], [5.757, 1.38, 6.456], [9.819, 9.52, 9.69], [10.267, 6.33, 7.496], [4.473, 2.126, 10.436], [6.161, 8.542, 7.798], [0.676, 4.146, 8.301], [4.594, 9.22, 12.642], [8.3, 8.687, 6.129], [2.06, 7.514, 8.282], [2.782, 2.344, 6.065], [5.306, 1.429, 12.82], [6.246, 7.569, 5.356], [6.214, 5.723, 7.264], [9.315, 8.075, 10.243], [0.949, 9.423, 9.817], [1.783, 6.077, 11.973], [2.756, 3.814, 5.377], [6.211, 10.37, 5.982], [4.701, 3.864, 12.68], [10.495, 1.789, 7.616], [9.468, 9.701, 8.135], [2.093, 6.323, 5.972], [4.251, 1.66, 5.843], [5.476, 6.828, 11.908], [1.169, 2.349, 10.063], [7.273, 6.818, 9.565], [6.706, 8.83, 6.302], [8.045, 3.649, 5.997], [4.398, 7.976, 11.536], [6.729, 9.433, 14.039], [3.29, 5.213, 5.96], [4.451, 2.7, 15.674], [8.43, 5.712, 17.846], [4.779, 6.659, 9.141], [5.133, 9.08, 14.197], [5.629, 4.029, 9.118], [8.642, 6.436, 15.265], [8.543, 6.34, 12.019], [1.117, 7.121, 7.01], [4.272, 2.418, 12.044], [1.428, 1.684, 5.416], [7.371, 4.934, 5.169], [9.78, 4.975, 8.263], [1.546, 3.119, 11.496], [6.162, 5.963, 5.658], [6.855, 2.518, 6.021], [9.676, 9.382, 6.564], [8.59, 4.231, 7.437], [10.389, 1.69, 5.984], [6.018, 7.738, 9.192], [3.717, 4.89, 7.49], [0.492, 8.458, 6.319], [7.899, 0.017, 14.488], [9.315, 5.315, 9.766], [5.748, 2.441, 9.448], [8.599, 6.63, 10.462], [3.5, 9.095, 23.859], [4.445, 0.946, 16.562], [9.232, 10.052, 15.29], [0.74, 5.997, 13.171], [1.751, 2.694, 23.429], [1.751, 7.943, 23.426], [7.05, 3.933, 18.484], [7.002, 6.654, 23.795], [1.502, 2.755, 19.348], [3.5, 5.279, 22.328], [5.251, 7.942, 23.427], [0.808, 10.014, 17.798], [8.234, 0.478, 12.953], [5.612, 0.272, 18.04], [7.028, 5.312, 20.093], [0.004, 0.029, 22.328], [5.02, 2.921, 18.385], [2.364, 4.916, 17.722], [10.498, 3.845, 23.852], [5.25, 9.409, 22.039], [1.737, 0.794, 19.199], [6.84, 9.158, 18.564], [5.294, 6.562, 19.665], [9.683, 9.151, 17.186], [5.304, 1.398, 19.721], [5.08, 7.56, 14.675], [0.002, 6.655, 23.795], [3.502, 1.405, 23.801], [1.751, 4.158, 22.037], [4.79, 5.754, 13.465], [4.052, 4.24, 16.972], [8.753, 9.413, 22.035], [1.753, 1.432, 21.847], [8.754, 6.684, 21.841], [8.751, 2.692, 23.422], [0.002, 9.096, 23.853], [8.685, 1.324, 19.683], [6.998, 3.843, 23.848], [5.248, 1.43, 21.841], [7.002, 1.403, 23.792], [8.735, 6.674, 19.732], [1.742, 4.642, 19.568], [5.251, 6.681, 21.843], [2.827, 1.157, 17.497], [5.249, 2.693, 23.422], [8.75, 4.162, 22.034], [8.756, 1.433, 21.839], [0.0, 5.278, 22.327], [1.753, 6.68, 21.843], [7.001, 0.027, 22.326], [10.443, 0.447, 20.184], [3.501, 3.846, 23.854], [5.055, 8.056, 18.421], [7.0, 5.278, 22.326], [3.501, 0.028, 22.332], [7.199, 1.194, 15.347], [6.985, 0.092, 20.184], [4.068, 5.378, 15.397], [3.56, 5.409, 20.171], [3.516, 0.396, 20.139], [1.754, 9.407, 22.035], [8.752, 7.945, 23.423], [8.522, 0.302, 17.933], [3.501, 6.653, 23.798], [0.001, 1.404, 23.798], [5.248, 4.16, 22.032], [6.944, 7.739, 20.015], [7.001, 9.094, 23.852], [6.972, 2.57, 19.968], [9.094, 8.434, 18.998], [10.468, 5.491, 20.096], [7.154, 3.566, 16.495], [8.93, 2.937, 18.465], [8.958, 2.087, 11.606], [3.274, 8.486, 10.468], [10.465, 7.149, 16.926], [5.544, 5.429, 17.866], [6.298, 3.029, 14.319], [8.935, 2.362, 16.393], [10.137, 8.4, 12.974], [9.273, 5.036, 13.605], [8.249, 3.145, 13.394], [6.574, 6.57, 16.055], [6.53, 5.246, 14.216], [0.17, 3.215, 12.301], [9.974, 4.409, 15.997], [3.144, 6.875, 12.469], [6.476, 0.001, 11.626], [2.594, 7.6, 16.604], [4.323, 10.024, 15.194]]}, "structure_after_r2SCAN": {"cell_angstrom": [10.5, 10.5, 29.0], "elements": "O O O O O O O O O Si O O Si Si O Si Si Si O O O O O O O Si O O O O O Si O O O O O O O O O O Si Si Si O Si O O O Si O O O Si Si O O Si Si Si O Si O Si Si O O Si O Si Si O Hf O O Hf Hf Hf O O Hf Hf O O O O Hf O O O O Hf Hf Hf Hf Hf O O O O Hf Hf O O O Hf O Hf O O O Hf Hf O O Hf O O Hf O Hf O O O Hf Hf O O O O O O Hf O O O O O O O O O O O Y O O O Y Y Tl Y O Y O O O O Y Tl O", "tags": "011011101101010001010010001001110010000111001101111111010001000001001111211122121221111211221111112221122222122211212222221212211111221222121111111111111111111111", "positions_angstrom": [[2.528, 2.356, 7.684], [5.654, 8.808, 10.371], [9.285, 0.255, 10.559], [9.384, 2.866, 5.411], [2.504, 2.182, 12.247], [2.058, 4.563, 11.255], [7.252, 8.04, 16.836], [5.701, 1.542, 8.069], [6.872, 1.924, 10.472], [1.845, 8.08, 9.777], [9.777, 0.232, 5.68], [1.147, 6.946, 10.704], [1.121, 2.605, 8.458], [9.458, 5.707, 16.484], [4.651, 5.591, 5.141], [5.046, 5.304, 8.295], [5.757, 1.38, 6.456], [9.849, 9.564, 9.688], [10.267, 6.33, 7.496], [4.348, 2.053, 10.387], [6.161, 8.542, 7.798], [0.676, 4.146, 8.301], [4.437, 9.065, 12.664], [8.3, 8.687, 6.129], [2.06, 7.514, 8.282], [2.782, 2.344, 6.065], [5.067, 1.326, 12.823], [6.246, 7.569, 5.356], [6.214, 5.723, 7.264], [9.293, 8.151, 10.267], [0.97, 9.431, 9.781], [1.695, 6.013, 11.921], [2.756, 3.814, 5.377], [6.211, 10.37, 5.982], [4.6, 3.768, 12.551], [10.495, 1.789, 7.616], [9.468, 9.701, 8.135], [2.093, 6.323, 5.972], [4.251, 1.66, 5.843], [5.456, 6.784, 11.792], [1.17, 2.291, 10.029], [7.285, 6.85, 9.538], [6.706, 8.83, 6.302], [8.045, 3.649, 5.997], [4.276, 7.855, 11.528], [6.533, 9.29, 14.022], [3.29, 5.213, 5.96], [4.247, 2.423, 15.574], [8.36, 5.432, 17.754], [4.78, 6.657, 9.132], [4.975, 8.847, 14.213], [5.578, 4.01, 9.142], [8.592, 6.277, 15.22], [8.535, 6.385, 11.994], [1.117, 7.121, 7.01], [4.099, 2.329, 11.989], [1.428, 1.684, 5.416], [7.371, 4.934, 5.169], [9.78, 4.975, 8.263], [1.405, 3.086, 11.446], [6.162, 5.963, 5.658], [6.855, 2.518, 6.021], [9.676, 9.382, 6.564], [8.59, 4.231, 7.437], [10.389, 1.69, 5.984], [6.009, 7.75, 9.194], [3.717, 4.89, 7.49], [0.492, 8.458, 6.319], [7.69, -0.141, 14.509], [9.318, 5.359, 9.753], [5.67, 2.41, 9.466], [8.608, 6.682, 10.441], [3.324, 8.766, 23.771], [4.294, 0.713, 16.526], [9.011, 9.869, 15.295], [0.674, 5.922, 13.131], [1.576, 2.365, 23.341], [1.576, 7.614, 23.338], [6.915, 3.645, 18.405], [6.827, 6.325, 23.707], [1.377, 2.499, 19.261], [3.325, 4.95, 22.24], [5.076, 7.613, 23.339], [0.665, 9.729, 17.757], [8.042, 0.32, 12.964], [5.417, -0.044, 17.989], [6.893, 4.973, 20.009], [-0.171, -0.3, 22.24], [4.924, 2.592, 18.199], [2.264, 4.647, 17.586], [10.323, 3.516, 23.764], [5.074, 9.08, 21.951], [1.582, 0.534, 19.171], [6.637, 8.85, 18.501], [5.11, 6.265, 19.61], [9.522, 8.885, 17.175], [5.146, 1.097, 19.647], [4.996, 7.311, 14.62], [-0.174, 6.326, 23.707], [3.327, 1.076, 23.713], [1.576, 3.83, 21.949], [4.863, 5.63, 13.304], [3.973, 3.977, 16.886], [8.578, 9.084, 21.947], [1.578, 1.103, 21.759], [8.579, 6.355, 21.753], [8.576, 2.363, 23.334], [-0.174, 8.768, 23.765], [8.494, 1.006, 19.561], [6.823, 3.514, 23.76], [5.072, 1.101, 21.753], [6.827, 1.074, 23.704], [8.589, 6.352, 19.658], [1.594, 4.387, 19.43], [5.076, 6.352, 21.755], [2.679, 0.863, 17.461], [5.074, 2.364, 23.334], [8.575, 3.833, 21.946], [8.581, 1.104, 21.751], [-0.175, 4.949, 22.239], [1.578, 6.352, 21.756], [6.826, -0.302, 22.238], [10.264, 0.184, 20.088], [3.326, 3.517, 23.766], [4.746, 7.814, 18.501], [6.825, 4.95, 22.239], [3.326, -0.301, 22.244], [6.95, 1.034, 15.343], [6.78, -0.204, 20.126], [4.455, 4.984, 15.276], [3.398, 5.07, 20.089], [3.358, 0.094, 20.066], [1.578, 9.078, 21.947], [8.577, 7.616, 23.335], [8.244, -0.172, 17.967], [3.325, 6.325, 23.711], [-0.174, 1.075, 23.71], [5.073, 3.831, 21.944], [6.788, 7.402, 19.901], [6.826, 8.766, 23.764], [6.812, 2.274, 19.872], [9.004, 8.085, 18.956], [10.307, 5.166, 20.003], [6.962, 3.595, 16.314], [8.687, 2.553, 18.212], [8.794, 1.959, 11.714], [3.244, 8.452, 10.443], [10.403, 6.954, 16.893], [5.404, 5.164, 17.849], [6.08, 2.93, 14.317], [8.792, 2.394, 16.02], [10.145, 8.371, 13.032], [9.145, 4.964, 13.532], [8.296, 2.904, 13.759], [6.504, 6.144, 15.969], [6.661, 5.101, 13.846], [-0.012, 3.213, 12.177], [9.959, 4.274, 15.901], [3.117, 6.742, 12.37], [6.241, -0.103, 11.713], [2.537, 7.752, 16.924], [4.118, 9.732, 15.218]]}, "run_times": ["melt and quench of 2 cells with the learned potential PET-MAD, 64 runs (162 atoms): 1,993 to 5,493 s each on 4 vCPUs (AMD EPYC, Intel Xeon).", "r²SCAN relaxation, 126 runs (162 atoms): 98 to 1,571 s each on 16 vCPUs (AMD EPYC, Intel Xeon).", "HSE06 single point, 3 runs (162 atoms): 834 to 1,563 s each on 16 vCPUs (Intel Xeon)."]}